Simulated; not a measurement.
{"formula": "YCuMo2O8", "space_group": "P1", "property": "refractive index and optical absorption", "method": {"name": "r²SCAN by independent particles, moved to HSE06's gap, without excitons, local fields, phonons or spin–orbit coupling", "program": "dft", "known_error": "In our tests on 54 crystals with direct gaps over 1.2 eV, it missed the refractive index measured below the gap by 3% on average, while Abbe numbers were about a quarter too high, and absorption near the edge was often only half the measured."}, "notes": ["The onsets share the error of HSE06's gap. In our tests on nine compounds of Cu with an early transition metal, HSE06 was usually too wide, by 0.3 eV on average, and in two such oxides of Ag it was within 0.25.", "Coordinates of k are in the reciprocal axes of the conventional cell.", "The remaining notes are on the crystal's structure and ground state.", "r²SCAN binds monovalent Cu in oxides too weakly against divalent Cu and the metal, by about 0.1 eV for each Cu atom in our test against measurement. So it makes Cu₂O unstable against CuO and Cu, though the real one is stable.", "r²SCAN puts Cu's and Ag's filled d levels too high, so such a compound's gap is typically 0.8 to 1.5 eV too narrow, and can close."], "caution": "Some of these results are doubtful; see the notes after them.", "structure": {"cell": {"a": 4.969, "b": 6.018, "c": 6.021, "alpha": 110.29, "beta": 92.6, "gamma": 112.93}, "sites": [["Y", "1a", 0, 0, 0], ["Cu", "1a", 0.4679, 0.9774, 0.4688], ["Mo", "1a", 0.238, 0.4697, 0.6744], ["Mo", "1a", 0.763, 0.5289, 0.328], ["O", "1a", -0.0016, 0.2527, 0.7883], ["O", "1a", 0.0394, 0.6957, 0.6719], ["O", "1a", 0.4473, 0.29, 0.5214], ["O", "1a", 0.4948, 0.2705, 0.0695], ["O", "1a", 0.5108, 0.7287, 0.9318], ["O", "1a", 0.5558, 0.7111, 0.4777], ["O", "1a", 0.9619, 0.3027, 0.3321], ["O", "1a", 1.0157, 0.7519, 0.2206]], "relaxed_in": "r²SCAN", "starting_structure": "a calculated one from the Alexandria database"}, "values": {"refractive_index_at_long_wavelengths": 2.47, "electronic_permittivity": 6.12, "refractive_index_at_589_nm": 2.95, "refractive_index_at_589_nm_by_polarisation": {"at 6° from c": 2.33, "at 55° from a": 3.09, "at 35° from a": 3.33}, "birefringence_at_long_wavelengths": 0.522, "birefringence_at_589_nm": 1.002, "abbe_number": null, "onset_of_direct_absorption_at_1_per_μm_eV": 2.0, "onset_above_band_gap_eV": 0.27, "onset_of_direct_absorption_at_10_per_μm_eV": 2.43, "direct_absorption_at_589_nm_per_μm": 2.8, "efficiency_of_an_ideal_solar_cell_0.5_μm_thick_by_direct_absorption_percent": 18.8}, "ground_state": {"method": "r²SCAN", "program": "dft", "energy_above_hull_meV_per_atom": 29, "magnetic_order": "none"}, "notes_on_the_results": {"notes": ["Every transition is moved up by 0.87 eV, which makes the least direct gap 1.99 eV, as in HSE06. The band gap in HSE06 is 1.74 eV, and without phonons nothing is absorbed between the two.", "The transition across r²SCAN's least direct gap, at the zone-boundary point k = (0, 0.5, −0.5), is weak: its Kane energy 2|p|²/m is 0.08 eV, as a mean over polarisations. No transition at that point up to 3.0 eV higher has a mean Kane energy of 1 eV.", "Some polarisation reaches 1 per μm at 1.99 eV, and at 2.25 eV all of them do, a spread of 0.26 eV. The first polarisation lies at 47° from b and the last at 10° from c, 82° apart.", "Up to 9 eV, the mean ε₂, smoothed by 0.1 eV, has peaks of 6.9 at 2.8 eV and 7.3 at 5.8 eV.", "Light of 589 nm lies above the direct gap, so the index there is the real part of a complex one, which we haven't tested and which can change fast with the wavelength. The mean index rises by 0.4735 from 656 to 486 nm, for an Abbe number of 4.1, which doesn't count, since the crystal absorbs at or near those wavelengths.", "Sunlight (AM1.5G) offers 21.5 mA/cm² above the band gap of 1.74 eV, of which a film 500 nm thick on a mirror, with no reflection at its front, absorbs 14.3 by direct transitions. With only the radiative loss of a perfect absorber with that gap, a film's efficiency would be 18.8%.", "The remaining notes are on the crystal's structure and ground state.", "Another structure of this formula, in space group Pbca, lies 26 meV per atom below the crystal."]}, "run_times": {"this_property": ["HSE06 single point with band energies (12 atoms, 120 k-points, bands at 5 k-points): 48 s on 16 vCPUs (AMD EPYC).", "r²SCAN single point with independent-particle optics (12 atoms, 216 k-points, 103 bands, k·p interpolation between the k-points): 41 s on 16 vCPUs (AMD EPYC).", "r²SCAN single point with independent-particle optics (12 atoms, 216 k-points, 1 k-point for the optics, 31 empty bands): 26 s on 16 vCPUs (AMD EPYC).", "Together these used 31 vCPU-minutes."]}}